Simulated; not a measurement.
{"formula": "Cs2NaVF6", "space_group": "C2/m", "property": "a calculation that gave no result", "of": {"calculation": "magnetocrystalline anisotropy", "settings": {"functional": "r2SCAN", "self-consistent": false}}, "method": {"name": "magnetocrystalline anisotropy, for the crystal as relaxed in r²SCAN+U (U = 1 eV on V)", "program": "dft"}, "notes": ["The remaining notes are on the crystal's structure and ground state.", "In our tests on five chlorides and bromides, the gap in r²SCAN with a U was up to 1.5 eV too narrow. We have tested no fluoride, whose gap may be several eV too narrow.", "r²SCAN+U can choose the wrong magnetic order, or give one to a crystal that really has none.", "With a U, an order of the d orbitals can distort a crystal far more than it really does."], "caution": "The crystal's structure or ground state is in some doubt; see the notes after the results.", "structure": {"cell": {"a": 10.87, "b": 6.248, "c": 10.774, "beta": 109.82}, "sites": [["Cs", "4i", 0.1268, 0, 0.3827], ["Cs", "4i", 0.2837, 0, 0.8468], ["Na", "4i", 0.4034, 0, 0.2103], ["V", "2a", 0, 0, 0], ["V", "2d", 0, 0.5, 0.5], ["F", "4i", 0.1848, 0, 0.1107], ["F", "4i", 0.3954, 0, 0.6167], ["F", "8j", 0.0386, 0.223, 0.891], ["F", "8j", 0.1102, 0.2852, 0.6156]], "relaxed_in": "r²SCAN+U (U = 1 eV on V)", "starting_structure": "a calculated one from the Materials Project"}, "ground_state": {"method": "r²SCAN+U", "program": "dft", "energy_above_hull_meV_per_atom": 0, "magnetic_order": "ferromagnetic", "kind_of_order_is_decided_in_this_method": false}, "notes_on_the_results": {"notes": ["The anisotropy is not settled, since second variation comes out unstable, and self-consistent runs alone aren't made for an order of so low a symmetry. The finest k-mesh has 30 points, with a smearing of 0.05 eV. An unstable response may be the method's fault, or the calculated collinear order may be no minimum.", "The remaining notes are on the crystal's structure and ground state.", "The crystal's structure is within 0.1 Å of space group R-3m.", "The crystal's relaxation began in space group R-3m with 20 atoms in the primitive cell, and didn't keep that symmetry.", "The magnetic order is undecided, since the lowest states are too close to rank with confidence."]}, "run_times": {"this_calculation": ["r²SCAN single point with force-theorem magnetic anisotropy, stopped by an error, 3 runs (20 atoms, 30 k-points, spin-polarised): 52 s to 1.9 min each on 16 vCPUs (AMD EPYC), summing to 3.7 min.", "r²SCAN single point (20 atoms, 30 k-points, spin-polarised): 5.8 min on 4 vCPUs (AMD EPYC).", "pymatgen, Ewald sums of magnetic dipoles: 1 s on 4 vCPUs (AMD EPYC).", "Together these used 83 vCPU-minutes."]}}